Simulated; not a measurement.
{"formula": "Ca2PdPt3Ge4", "space_group": "P-4m2", "property": "surface energy and work function", "of": {"face": "(1 0 0)", "terminations": ["CaPdPtGe2, with CaPt2Ge2 at 2.16 Å beneath it as cut", "CaPt2Ge2, with CaPdPtGe2 at 2.16 Å beneath it as cut"]}, "method": {"name": "r²SCAN on a slab", "program": "dft", "known_error": "In our r²SCAN tests, work functions were 0.2 eV too low on average and up to 0.7 (37 faces of 16 crystals), and five elements' mean surface energies within 21% of measurement; compounds' are untested."}, "notes": ["The surface stress is rough: in our test on one face of a metal, it went from 0.8 to 1.9 N/m with the mesh and the thickness.", "The slab's two sides differ, so its energy and stress are their means, and any pair of numbers is in the order of the terminations.", "The slab is bare and stoichiometric. A learned potential (PET-OMat) chose its cut and starting positions, from which r²SCAN relaxed it, with its middle held. A reconstruction may have been missed, and no other thickness was tried.", "The values leave out spin–orbit coupling."], "structure": {"cell": {"a": 4.313, "c": 10.093}, "sites": [["Ca", "2g", 0, 0.5, 0.2527], ["Pd", "1a", 0, 0, 0], ["Pt", "1b", 0.5, 0.5, 0], ["Pt", "2g", 0, 0.5, 0.6271], ["Ge", "1c", 0.5, 0.5, 0.5], ["Ge", "1d", 0, 0, 0.5], ["Ge", "2g", 0, 0.5, 0.8712]], "relaxed_in": "r²SCAN", "starting_structure": "a calculated one from the Alexandria database", "slab": {"atoms": 30, "thickness_A": 12.9, "surface_cell": {"a": 4.31, "b": 10.09, "gamma": 90.0}}}, "values": {"mean_surface_energy_J_per_m2": 0.97, "work_function_eV": [4.08, 4.09], "mean_tensile_surface_stress_averaged_over_directions_N_per_m": 1.4, "outer_atoms_move_out_from_slab_middle_A": [{"Ca": -0.23, "Pd": -0.37, "Pt": -0.03, "Ge": {"least": 0.09, "greatest": 0.2}}, {"Ca": -0.19, "Pt": {"least": -0.36, "greatest": -0.06}, "Ge": 0.18}]}, "ground_state": {"method": "r²SCAN", "program": "dft", "energy_above_hull_meV_per_atom": 0, "magnetic_order": "none"}, "notes_on_the_results": {"notes": ["The cut breaks 13.8 Ca–Ge (3.30 Å), 11.5 Ca–Pt (3.28 to 3.34 Å), 6.9 Pt–Ge (2.51 to 2.52 Å), 4.6 Pd–Pt (3.05 Å), 2.3 Ca–Pd (3.34 Å) and 2.3 Pd–Ge (2.52 Å) bonds per nm², for the two new faces together."]}, "run_times": {"this_property": ["The learned potential PET-OMat, first guess at the structure, which DFT may not use (10 atoms): 9 s on 4 vCPUs (AMD EPYC).", "The learned potential PET-OMat, screening and relaxations of candidate slabs, 3 runs (at most 112 atoms): from 35 s (1 face) to 4.4 min (13 faces) on 16 vCPUs (AMD EPYC), summing to 6.0 min.", "r²SCAN relaxation in a fixed cell, 3 runs (cell with vacuum): from 29 s (20 atoms, 81 k-points, 4 steps) to 3.0 min (40 atoms, 24 k-points, 8 steps) on 16 vCPUs, summing to 5.9 min.", "r²SCAN single point, 6 runs: from 25 s (10 atoms, 1,183 k-points) to 2.7 min (30 atoms, 78 k-points, cell with vacuum) on 16 vCPUs, summing to 8.6 min.", "Together these used 5.5 vCPU-hours.", "These runs were for 3 cuts of its faces together."]}}